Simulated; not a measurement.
{"formula": "YRu3Si7", "space_group": "R-3c", "property": "plasma frequency and Fermi velocity", "method": {"name": "r²SCAN", "program": "The DFT code and BoltzTraP2 26.3.1", "known_error": "In our tests on 28 metals, its plasma frequencies missed the measured ones by 13% in the median and were mostly too high, most of all in the magnets Fe and FeSn, at 1.7 and 2.6 times the measured."}, "notes": ["BoltzTraP2 interpolated the bands from 489 irreducible k-points. The sums over the Fermi surface are at 300 K, without spin–orbit coupling. The plasma frequency is Drude's, unscreened. All electrons are taken to have one mean free path λ, which isn't calculated. Correlations that make electrons heavier are left out."], "structure": {"cell": {"a": 7.611, "c": 19.801}, "sites": [["Y", "6b", 0, 0, 0], ["Ru", "18e", 0.3289, 0, 0.25], ["Si", "6a", 0, 0, 0.25], ["Si", "36f", 0.0073, 0.1983, 0.1387]], "relaxed_in": "r²SCAN", "starting_structure": "a calculated one from the Alexandria database"}, "values": {"plasma_frequency_eV": 2.09, "rms_fermi_velocity_1e5_m_per_s": 2.34, "resistivity_times_mean_free_path_1e-16_ohm_m2": 30.1, "lowest_plasma_frequency_eV": 2.06, "highest_plasma_frequency_eV": 2.1, "resistivity_times_mean_free_path_along_best_axis_1e-16_ohm_m2": 29.2, "resistivity_times_mean_free_path_along_worst_axis_1e-16_ohm_m2": 31.9}, "ground_state": {"method": "r²SCAN", "program": "dft", "energy_above_hull_meV_per_atom": 107, "magnetic_order": "none"}, "notes_on_the_results": {"notes": ["The plasma frequency is 2.10 eV in the ab plane and 2.06 along c, with a root mean square of 2.09. On their own k-mesh, these sums have 0.46 states per eV and atom at the Fermi level.", "The resistivity times λ is 29.2 × 10⁻¹⁶ Ω m² in the ab plane and 31.9 along c, with a harmonic mean of 30.1."]}, "run_times": {"this_property": ["r²SCAN single point with band energies, 7 runs (22 atoms, 5×5×5 k-mesh): from 9 s (bands at 85 k-points) to 77 s (bands at 320 k-points) on 16 vCPUs, summing to 3.1 min.", "BoltzTraP2, band interpolation and Boltzmann transport, 4 runs (22 atoms): from 3 s (7 bands, 85 irreducible k-points) to 7 s (8 bands, 489 irreducible k-points) on 4 vCPUs (AMD EPYC), summing to 19 s.", "Together these used 52 vCPU-minutes."]}}